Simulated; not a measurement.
{"formula": "DyAlO3", "space_group": "Pnma", "property": "lattice thermal conductivity", "of": {"temperature_K": 300}, "method": {"name": "the phonons' Boltzmann equation with three-phonon, four-phonon and isotope scattering, and wave-like tunnelling between branches, on forces from r²SCAN", "program": "Our DFT code, phono3py 4.13 and FourPhonon 1.3, with our own scripts for the force constants", "known_error": "In our test of r²SCAN near 300 K on 44 crystals that are bonded in three dimensions, it lay typically 13% above single crystals' measured values and 50% above polycrystals', and one in ten was off by a factor of 2."}, "notes": ["The conductivity is a mean over directions, for the perfect lattice as it is at 0 K, whether or not that survives to this temperature.", "The force constants were fitted to the forces in 70 randomly displaced supercells, with Born charges found by perturbation theory in our DFT code with r²SCAN.", "The strongest bonds set the cubic forces' share, which says little of a loosely held atom.", "The carriers' medians are weighted by the heat that each mode carries, and that of the free path needn't be the product of the other two. These medians follow whichever modes still carry the heat, so more scattering can raise them.", "Branches are counted from the lowest at each wavevector.", "The phonons' mesh has 315 wavevectors, and a listed mode's share of the heat is that of all its equivalent wavevectors together. The modes nearest Γ also stand for the longer waves that the mesh misses, so their shares, and those of the lowest frequencies, depend on the mesh.", "Tunnelling between branches is in the conductivity, and is left out of the shares of the heat and of the medians.", "The crystal is taken as perfectly ordered, and any mixing of its elements on one kind of site, as in a solid solution, would usually lower the conductivity, and greatly if their masses differ widely.", "The 4f levels of Dy, which scatter phonons and hold heat in a real crystal, are left out.", "Wavevectors q are in the reciprocal axes of the conventional cell.", "Our tests of these vibrations against measurement had no crystal with a partly filled 4f shell in the core.", "The remaining notes are on the crystal's structure and ground state.", "Dy is calculated as trivalent, with its 4f electrons held in the core, so their moment and levels are left out. Its PAW file is pslibrary's, regenerated with an added f projector that was set by agreement with VASP.", "The gap in r²SCAN is usually too narrow, but the 4f levels that are left out, above all Pr's and Tb's, can really lie inside a wide gap, and make the real one narrower still."], "caution": "The crystal's structure or ground state is in some doubt; see the notes after the results.", "values": {"conductivity_W_per_m_K": 11, "conductivity_by_axis_W_per_m_K": {"a": 9.7, "b": 12, "c": 12}, "isotopically_pure_conductivity_W_per_m_K": 11, "conductivity_in_100_nm_grains_W_per_m_K": 6.2, "conductivity_by_axis_within_one_100_nm_grain_W_per_m_K": {"a": 5.5, "b": 6.8, "c": 6.3}, "frequency_below_which_heat_is_carried_in_100_nm_grains_cm-1": {"50%": 86, "90%": 436}, "percent_of_heat_by_the_lowest_three_branches_in_100_nm_grains": 63, "lattice_thermal_diffusivity_mm2_per_s": 3.8, "isochoric_heat_capacity_MJ_per_m3_K": 2.96, "heat_carriers": {"median_free_path_nm": 94, "median_speed_km_per_s": 3.3, "median_lifetime_ps": 25, "percent_of_heat_capacity_that_carries_half_the_heat": 0.51}, "frequency_below_which_heat_is_carried_cm-1": {"50%": 73, "90%": 311}, "percent_of_heat_by_frequency_cm-1": {"0 to 50": 21, "50 to 100": 58, "100 to 150": 7, "150 to 200": 1, "200 to 250": 1, "250 to 300": 2, "300 to 350": 3, "350 to 400": 1, "400 to 450": 1, "450 to 500": 2, "over 500": 3}, "percent_of_heat_by_branch": {"1": 21, "2": 31, "3": 27, "4": 2, "5": 1, "6": 1, "7 to 60": 17}, "modes_that_carry_the_most_heat": [{"branch": 3, "at": "q = (0, 0, 1/9)", "equivalent_wavevectors": 2, "frequency_cm-1": 50, "speed_km_per_s": 6.6, "lifetime_ps": 87, "percent_of_heat": 6.6}, {"branch": 3, "at": "q = (0, 1/5, 1/9)", "equivalent_wavevectors": 4, "frequency_cm-1": 79, "speed_km_per_s": 5.9, "lifetime_ps": 30, "percent_of_heat": 4.0}, {"branch": 2, "at": "q = (1/7, 0, 0)", "equivalent_wavevectors": 2, "frequency_cm-1": 41, "speed_km_per_s": 4.4, "lifetime_ps": 76, "percent_of_heat": 3.5}, {"branch": 3, "at": "q = (1/7, 1/5, 0)", "equivalent_wavevectors": 4, "frequency_cm-1": 84, "speed_km_per_s": 5.2, "lifetime_ps": 28, "percent_of_heat": 3.0}, {"branch": 2, "at": "q = (1/7, 0, 1/9)", "equivalent_wavevectors": 4, "frequency_cm-1": 50, "speed_km_per_s": 4.0, "lifetime_ps": 49, "percent_of_heat": 3.0}, {"branch": 3, "at": "q = (0, 1/5, 0)", "equivalent_wavevectors": 2, "frequency_cm-1": 60, "speed_km_per_s": 6.2, "lifetime_ps": 32, "percent_of_heat": 3.0}, {"branch": 3, "at": "q = (1/7, 0, 1/9)", "equivalent_wavevectors": 4, "frequency_cm-1": 73, "speed_km_per_s": 5.7, "lifetime_ps": 23, "percent_of_heat": 2.8}, {"branch": 3, "at": "q = (1/7, 1/5, 1/9)", "equivalent_wavevectors": 8, "frequency_cm-1": 94, "speed_km_per_s": 4.7, "lifetime_ps": 18, "percent_of_heat": 2.7}], "heat_capacity_weighted_anharmonic_linewidth_percent_of_frequency": 1.5, "cubic_forces_at_classical_thermal_displacements_percent_of_harmonic": 12, "four_phonon_percent_of_heat_carrying_phonons_scattering": 5, "tunnelling_percent_of_conductivity": 5}, "structure": {"cell": {"a": 5.319, "b": 7.371, "c": 5.171}, "sites": [["Dy", "4c", 0.0531, 0.25, 0.4874], ["Al", "4a", 0, 0, 0], ["O", "4c", 0.4786, 0.25, 0.5844], ["O", "8d", 0.207, 0.5446, 0.7069]], "relaxed_in": "r²SCAN", "starting_structure": "a calculated one from the Materials Project"}, "ground_state": {"method": "r²SCAN", "program": "our DFT code", "energy_above_hull_meV_per_atom": 0, "magnetic_order_without_4f_moments": "none"}, "notes_on_the_results": {"notes": ["The conductivity would be 5% higher without four-phonon scattering, and unchanged in the relaxation-time approximation.", "Our own correction for the longest sound waves, which phono3py's mesh samples poorly, gives 18% of the conductivity.", "The grains' walls are taken to scatter every phonon. The conductivity in grains includes 0.57 W/(m K) of tunnelling, which was calculated again with the walls' scattering added to the modes' widths. The values by axis within one grain include tunnelling.", "Tunnelling isn't calculated again for the mean values without four-phonon scattering and with one isotope of each element, but is held at 0.57 W/(m K).", "By the fitted force constants, the lowest optical mode at Γ is 101 cm⁻¹, moving the atoms mostly along b, with 95% of its kinetic energy on Dy; and the lowest mode of the waves that double the cell, at q = (1/2, 0, 1/2), is 79 cm⁻¹, with 90% of its kinetic energy on Dy. A mode can be low because its atoms are heavy, so these shares needn't show which atom is held most loosely.", "A separate calculation of its harmonic spectrum, by frozen waves, found no imaginary mode at its own wavevectors.", "The remaining notes are on the crystal's structure and ground state.", "Learned potentials relaxed some other structures of this formula and put them higher, and DFT didn't calculate them, so one may still be lower."]}, "run_times": {"this_property": ["Drawing of randomly displaced supercells: 2 s on 4 vCPUs (AMD EPYC).", "Our DFT code, r²SCAN single point, 70 runs: from 7 s (80 atoms, 4 k-points) to 21 s (100 atoms, 2×2×2 k-mesh) on 16 vCPUs (AMD EPYC), summing to 14 min.", "Our DFT code, r²SCAN single point, 4 runs (60 atoms, 6 k-points): 18 to 21 s each on 4 vCPUs (AMD EPYC), summing to 78 s.", "Our DFT code, r²SCAN DFPT permittivity and Born charges with their ground state (20 atoms, 54 k-points, 96-point k-mesh for the field's response in a reduced basis): 84 s on 16 vCPUs (AMD EPYC).", "phono3py and FourPhonon, phonon Boltzmann transport with three-phonon scattering and randomly sampled four-phonon processes, after a fit of force constants to given forces (20 atoms, 315 three-phonon q-points): 7.6 min on 16 vCPUs (AMD EPYC).", "Together these used 6.3 vCPU-hours."]}}